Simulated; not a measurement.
{"kind": "a ferroelectric domain wall's energy and its barrier to moving", "material": "BaTiO₃", "phase": "the tetragonal perovskite (P4mm), whose non-polar parent is cubic", "condition": "a bulk crystal strained across its polar axis, by −2.5% in both directions, with c relaxed, as in a film", "wall": "180° wall on (100)", "method": "Plane-wave PAW DFT at 0 K, with no applied field and no zero-point energy, in our DFT code, whose builds are named with the runs below. The main method is r²SCAN+rVV10, on whose forces the structures were relaxed. The periodic cell has 45 sites and two walls, and is 35 Å long. Its first two vectors are the single domain's, and its third was free, under that domain's own stress, so that the energies are enthalpies. The two domains were joined at a plane and relaxed, from 2 starts. The learned potential PET-MAD then relaxed 15 shaken or shifted copies of one wall, and found no other low form that passed our tests. The step is a climbing elastic band of 5 images, on which one wall moves by 3.87 Å to its next like place, everywhere at once. PET-MAD relaxed 2 starting paths, and DFT 1 of them, with steps that the potential proposed. All that was done again in r²SCAN and PBEsol, each from its own relaxed crystal. The values in LDA and HSE06 are single points on the main method's structures, which tend to agree better than separate relaxations would. In one test such points' barriers in the LDA and HSE06 changed by 15 mJ/m² with the cell's length, or about a fifth of a typical 180° wall's. Our DFT code's energies are on a 6×6×1 k-mesh through Γ, where the relaxations had it shifted, at a cutoff of 540 eV (510 in HSE06). Its search for lower electronic states was on for each of those points, which were closed shells, without spin. A real wall moves far more easily, by small nuclei and with the help of heat.", "numerical_checks": "In a few early wurtzites and PbTiO₃, VASP's wall energies and barriers on the same structures lay within 3% of these. In 19 walls a search three times as wide changed no energy by over 0.1%, and lowered no barrier by over 3.4 mJ/m² (7%). In short cells of 17 wurtzites and PbTiO₃ the RPA's wall energies lay 3 to 14% over r²SCAN's, and its barriers within 9%. In AgI, CuI and CuBr its energies were 25 to 290% higher, and its barriers up to 41%. In nine fluorites its energies lay within 3%, but for the Pbca wall's, which were about 10 mJ/m² (35 to 71%) lower, and its barriers were up to 54% higher. In longer cells GaN's values moved by under 1%, and the energy and barrier of PbTiO₃'s 90° wall by 1.5 and 11%.", "series": ["The 180° wall on (100), in bulk BaTiO₃ that is strained across its polar axis, changing the biaxial strain"], "lab_check": "No measured barrier or binding energy was found, nor any directly measured wall energy, so those are unchecked. The check on walls' widths was missed. In the main method PbTiO₃'s 90° wall has a width 2ξ of 3.5 Å, against 10 to 15 Å imaged at room temperature (65 to 77% less), and its energy of 70 mJ/m² is 40% above an estimate from those images (both as quoted in arXiv:cond-mat/0109257). Its 180° wall on SrTiO₃'s lattice goes from −90% to +90% in 1.4 cells, against 2 to 3 (arXiv:2209.01912). BaTiO₃'s 90° wall couldn't be compared, since its unstrained tetragonal phase is unstable at 0 K. PbTiO₃'s c/a is 1.086 in the main method and 1.167 in plain r²SCAN, against 1.064 at room temperature (2 and 10% more; doi:10.1107/S2052520616005114). Fe paired with an oxygen vacancy pins walls more than Nb does, as the hardening of PZT suggests (PMC5458888).", "wall_energy_mJ_per_m2": {"r²SCAN+rVV10": 26.4, "r²SCAN": 34.6, "PBEsol": 27.8, "LDA": 29.5, "HSE06": 28.0}, "barrier_to_one_step_mJ_per_m2": {"r²SCAN+rVV10": 129.7, "r²SCAN": 203.8, "PBEsol": 122.6, "LDA": 149.0, "HSE06": 163.2}, "agreement": "The methods agree on the sign of the wall's energy, and span 24% of the largest value. The methods agree on the sign of the barrier, and span 40% of the largest value.", "frame": "The wall lies in the xy plane, with the domain A above it and B below, and a step moves it upwards, so that B grows. From the non-polar parent, A's cations are shifted against its anions towards +x, and B's towards −x, and at a 90° wall both towards +z as well. A row is a line of atoms along x.", "in_r²SCAN+rVV10": {"single_domain": {"lattice_Å": {"a": 3.868, "c": 4.234}, "tensile_stress_GPa": {"a": -7.7, "c": 0.0}, "change_of_polarisation_as_the_wall_passes_by_Berry_phases_µC_per_cm2": 99.3}, "expansion_across_the_wall_pm": 1, "offset_of_A's_Ti_lattice_from_B's_along_x_and_y_pm": [31, 0], "width_2ξ_of_a_tanh_profile_Å": 2.2, "largest_polar_shift_along_y_in_the_wall_Å": 0.0, "rows_across_the_wall": {"columns": "element, height above the wall (Å), shift along x (Å) from the middle of its 12 or 6 oxygens", "rows": ["Ba -7.7 -0.164", "Ti -5.8 -0.247", "Ba -3.9 -0.164", "Ti -1.9 -0.233", "Ba 0.0 0.000", "Ti 1.9 0.233", "Ba 3.9 0.164", "Ti 5.8 0.247", "Ba 7.7 0.164"]}, "bonds_and_charges": {"about": "An ion's neighbours are the counter-ions within 1.27 times the mean of its three shortest bonds.", "in_a_domain": {"Ti": {"ions_by_number_of_neighbours": {"5": 1}, "shortest_mean_longest_bond_Å": [1.814, 1.92, 1.947], "least_and_most_Bader_charge": [2.29, 2.29]}, "O": {"least_and_most_Bader_charge": [-1.29, -1.27]}, "Ba": {"ions_by_number_of_neighbours": {"12": 1}, "shortest_mean_longest_bond_Å": [2.744, 2.827, 2.969], "least_and_most_Bader_charge": [1.57, 1.57]}}, "within_2.9_Å_of_the_wall": {"Ti": {"ions_by_number_of_neighbours": {"6": 2}, "shortest_mean_longest_bond_Å": [1.82, 2.003, 2.414], "least_and_most_Bader_charge": [2.29, 2.29]}, "O": {"least_and_most_Bader_charge": [-1.29, -1.27]}, "Ba": {"ions_by_number_of_neighbours": {"12": 1}, "shortest_mean_longest_bond_Å": [2.745, 2.827, 2.92], "least_and_most_Bader_charge": [1.57, 1.57]}}, "the_same_at_the_top_of_the_step": {"Ba": {"ions_by_number_of_neighbours": {"12": 2}, "shortest_mean_longest_bond_Å": [2.724, 2.825, 2.952], "least_and_most_Bader_charge": [1.56, 1.56]}, "O": {"least_and_most_Bader_charge": [-1.34, -1.27]}, "Ti": {"ions_by_number_of_neighbours": {"6": 1}, "shortest_mean_longest_bond_Å": [1.929, 1.993, 2.117], "least_and_most_Bader_charge": [2.32, 2.32]}}}, "step": {"wall's_area_in_the_cell_Å2": 16.4, "images'_energies_meV": [0, 26, 96, 132, 97, 27, 0], "share_of_the_step's_dipole_by_formal_charges": [0.0, 0.16, 0.33, 0.5, 0.66, 0.83, 1.0], "furthest_move": "Ti, by 0.30 Å", "field_that_would_tilt_every_image_below_the_start_to_first_order_MV_per_cm": 7.3}}, "in_r²SCAN": {"lattice_Å": {"a": 3.873, "c": 4.314}, "tensile_stress_GPa": {"a": -6.8, "c": 0.0}, "change_of_polarisation_as_the_wall_passes_by_Berry_phases_µC_per_cm2": 111.7, "width_2ξ_Å": 2.2}, "in_PBEsol": {"lattice_Å": {"a": 3.856, "c": 4.219}, "tensile_stress_GPa": {"a": -7.4, "c": 0.0}, "change_of_polarisation_as_the_wall_passes_by_Berry_phases_µC_per_cm2": 101.7, "width_2ξ_Å": 2.2}, "band_edges": {"about": "On the k-mesh, with the potentials lined up in the middles of the domains.", "r²SCAN+rVV10": {"gap_of_a_single_domain_eV": 2.335, "gap_of_the_cell_with_walls_eV": 2.321, "shifts_of_its_valence_and_conduction_edges_eV": [0.0, -0.01]}, "HSE06": {"gap_of_a_single_domain_eV": 3.446, "gap_of_the_cell_with_walls_eV": 3.429, "shifts_of_its_valence_and_conduction_edges_eV": [0.0, -0.01]}}, "structure_in_r²SCAN+rVV10": {"about": "The atoms within 5.5 Å of the plane where the domains were joined, in Å.", "cell": [[4.234, 0.0, 0.0], [0.0, 3.868, 0.0], [0.0, 0.0, 34.836]], "atoms": ["Ba -0.086 0.019 -3.869", "O 2.165 1.953 -3.870", "Ti 1.953 1.953 -1.935", "O 0.133 1.953 -1.939", "O 2.174 0.019 -1.929", "Ba -0.015 0.019 0.004", "O 2.102 1.953 0.004", "Ti 2.252 1.953 1.943", "O -0.162 1.953 1.946", "O 2.031 0.019 1.936", "Ba 0.057 0.019 3.877", "O 2.040 1.953 3.877"]}, "run_times": ["r²SCAN+rVV10 relaxation of the unit cell in our DFT code, with starts or steps proposed by the learned potential PET-MAD, and its Berry phases, 2 runs (5 atoms): 33 to 35 s each on 8 vCPUs (AMD EPYC).", "r²SCAN+rVV10 relaxations and elastic bands of a clean wall in our DFT code, with starts or steps proposed by the learned potential PET-MAD (45 atoms): 847 s on 8 vCPUs (AMD EPYC).", "r²SCAN+rVV10 single points in our DFT code, with a search for lower electronic states (45 atoms): 177 s on 8 vCPUs (AMD EPYC).", "LDA single points in our DFT code, with a search for lower electronic states (45 atoms): 57 s on 8 vCPUs (AMD EPYC).", "HSE06 single points in our DFT code, with a search for lower electronic states (45 atoms): 45 s on one H200.", "r²SCAN relaxation of the unit cell in our DFT code, with starts or steps proposed by the learned potential PET-MAD, and its Berry phases, 2 runs (5 atoms): 33 to 38 s each on 8 vCPUs (AMD EPYC).", "r²SCAN relaxations and elastic bands of a clean wall in our DFT code, with starts or steps proposed by the learned potential PET-MAD (45 atoms): 773 s on 8 vCPUs (AMD EPYC).", "r²SCAN single points in our DFT code, with a search for lower electronic states (45 atoms): 108 s on 16 vCPUs (AMD EPYC).", "PBEsol relaxation of the unit cell in our DFT code, with starts or steps proposed by the learned potential PET-MAD, and its Berry phases, 2 runs (5 atoms): 43 to 46 s each on 8 vCPUs (AMD EPYC).", "PBEsol relaxations and elastic bands of a clean wall in our DFT code, with starts or steps proposed by the learned potential PET-MAD (45 atoms): 597 s on 8 vCPUs (AMD EPYC).", "PBEsol single points in our DFT code, with a search for lower electronic states (45 atoms): 40 s on 16 vCPUs (AMD EPYC)."]}